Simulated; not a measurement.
{"formula": "SmBrClF", "space_group": "R3m", "property": "refractive index and optical absorption", "method": {"name": "r²SCAN+rVV10 by independent particles, moved to HSE06's gap, without excitons, local fields, phonons or spin–orbit coupling", "program": "our DFT code", "known_error": "We have no test with 4f electrons held in the core, and in our tests on 54 other crystals with direct gaps over 1.2 eV, it missed the refractive index measured below the gap by 3% on average."}, "notes": ["Local fields would lower the index and the absorption most for light polarised perpendicular to its layers. In our tests on four layered semiconductors, that index less the one within the layers was 0.2 to 0.6 too high, so a large birefringence may be half the real one, and a small one many times too small or of the wrong sign. The 4f electrons of Sm are held in the core, so every transition from or to them is missing, and the real crystal can absorb light below these onsets.", "The onsets rest on HSE06's gap, which is too narrow in such halides, and leave out excitons, which lower a real edge and so take back part of that error. In our tests on five, that gap lay from 1.5 eV under the measured edge of absorption to 0.3 above it.", "Coordinates of k are in the reciprocal axes of the conventional cell.", "The remaining notes are on the crystal's structure and ground state.", "Sm is calculated as trivalent, with its 4f electrons held in the core, so their moment and levels are left out. Its PAW file is pslibrary's, regenerated with an added f projector that was set by agreement with VASP.", "Sm's empty 4f level may really lie below the conduction band, and narrow the gap.", "The gap in r²SCAN+rVV10 is usually too narrow, unless a real 4f level lies inside it."], "structure": {"cell": {"a": 4.017, "c": 20.129}, "sites": [["Sm", "3a", 0, 0, 0], ["Br", "3a", 0, 0, 0.2358], ["Cl", "3a", 0, 0, 0.4196], ["F", "3a", 0, 0, 0.6669]], "relaxed_in": "r²SCAN+rVV10", "starting_structure": "a calculated one from the Alexandria database"}, "values": {"refractive_index_at_long_wavelengths": 1.85, "electronic_permittivity": 3.42, "refractive_index_at_589_nm": 1.88, "refractive_index_at_589_nm_by_polarisation": {"across c": 1.89, "along c": 1.86}, "birefringence_at_long_wavelengths": 0.029, "birefringence_at_589_nm": 0.031, "abbe_number": 36, "onset_of_direct_absorption_at_1_per_μm_eV": 5.3, "onset_above_band_gap_eV": 0.06, "onset_of_direct_absorption_at_10_per_μm_eV": 6.41, "direct_absorption_at_589_nm_per_μm": 0, "efficiency_of_an_ideal_solar_cell_0.5_μm_thick_by_direct_absorption_percent": 0.0}, "ground_state": {"method": "r²SCAN+rVV10", "program": "our DFT code", "energy_above_hull_meV_per_atom": 11, "magnetic_order_without_4f_moments": "none"}, "notes_on_the_results": {"notes": ["Every transition is moved up by 0.75 eV, which makes the least direct gap 5.29 eV, as in HSE06. The band gap in HSE06 is 5.23 eV, and without phonons nothing is absorbed between the two.", "The transition across r²SCAN+rVV10's least direct gap, at the zone-boundary point k = (0, 0, 1.5), is allowed: its Kane energy 2|p|²/m is 1.99 eV, as a mean over polarisations (3.0 across c and 0.00 along c). That is summed over the 2 transitions within about 0.03 eV of the lowest.", "Some polarisation reaches 1 per μm at 5.29 eV, and at 5.51 eV all of them do, a spread of 0.22 eV. By axis, it is first reached at 5.29 eV across c and 5.51 eV along c.", "Up to 12 eV, the mean ε₂, smoothed by 0.1 eV, has peaks of 8.2 at 7.8 eV, 3.9 at 9.5 eV and 3.1 at 10.8 eV."]}, "run_times": {"this_property": ["Our DFT code, HSE06 single point with band energies (4 atoms, 64 k-points, bands at 2 k-points): 11 s on 16 vCPUs (Intel Xeon).", "Our DFT code, r²SCAN+rVV10 single point with independent-particle optics (4 atoms, 196 k-points, 40 bands, k·p interpolation between the k-points): 12 s on 4 vCPUs (AMD EPYC).", "Our DFT code, r²SCAN+rVV10 single point with independent-particle optics (4 atoms, 196 k-points, 1 k-point for the optics, 16 empty bands): 8 s on 4 vCPUs (AMD EPYC).", "Together these used 4.3 vCPU-minutes."]}}